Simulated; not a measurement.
{"formula": "FeAs3O9", "space_group": "Cc", "property": "lattice thermal conductivity", "of": {"temperature_K": 300}, "method": {"name": "the phonons' Boltzmann equation with three-phonon, four-phonon and isotope scattering but none by spins, and wave-like tunnelling between branches, on forces from r²SCAN+U", "program": "The DFT code, phono3py 4.13 and FourPhonon 1.3, with our own scripts for the force constants", "known_error": "In our test of r²SCAN near 300 K on 44 crystals that are bonded in three dimensions, it lay typically 13% above single crystals' measured values and 50% above polycrystals', and one in ten was off by a factor of 2. None of those was a metal or a magnet, or held hydrogen."}, "notes": ["The crystal is taken as perfectly ordered, and any mixing of its elements on one kind of site, as in a solid solution, would usually lower the conductivity, and greatly if their masses differ widely.", "The conductivity is a mean over directions, for the perfect lattice as it is at 0 K, whether or not that survives to this temperature.", "The force constants were fitted to the forces in 142 randomly displaced supercells, with Born charges found by perturbation theory with PBEsol+U, on the crystal as relaxed in that, with a U of 3.5 eV on Fe.", "The forces are those of the antiferromagnetic state that was calculated, at 0 K. Heat that the spins carry is left out, and so is their scattering of phonons. That scattering would lower the lattice's part, above all where the spins are disordered. In our test at 300 K, MnF₂, MnO and MnTe, and NiO and Fe₂O₃ with a U, came out at 0.7 to 1.4 times their measured conductivities, but Cr₂O₃ at 3.4 times.", "The strongest bonds set the cubic forces' share, which says little of a loosely held atom.", "The carriers' medians are weighted by the heat that each mode carries, and that of the free path needn't be the product of the other two. These medians follow whichever modes still carry the heat, so more scattering can raise them.", "Branches are counted from the lowest at each wavevector.", "The phonons' mesh has 210 wavevectors, and a listed mode's share of the heat is that of all its equivalent wavevectors together. The modes nearest Γ also stand for the longer waves that the mesh misses, so their shares, and those of the lowest frequencies, depend on the mesh. The four-phonon rates are sampled at random, so the lifetime and share of a mode that is scattered mostly that way can be far off.", "Tunnelling between branches is in the conductivity, and is left out of the shares of the heat and of the medians.", "An element's sites are numbered in the order in which the structure lists them.", "The heat capacity and the diffusivity too are the vibrations' alone.", "Wavevectors q are in the reciprocal axes of the conventional cell.", "The remaining notes are on the crystal's structure and ground state.", "In our tests on oxides, the gap in r²SCAN with a U missed measured ones by 0.5 eV on average, and was about as often too wide as too narrow.", "r²SCAN+U can choose the wrong magnetic order, or give one to a crystal that really has none."], "structure": {"cell": {"a": 13.671, "b": 6.713, "c": 9.796, "beta": 127.26}, "sites": [["Fe", "4a", 0, 0.2339, 0], ["As", "4a", 0.132, 0.105, 0.8184], ["As", "4a", 0.2386, 0.454, 0.724], ["As", "4a", 0.3665, 0.0793, 0.6778], ["O", "4a", 0.0164, 0.1055, 0.829], ["O", "4a", 0.1256, 0.0507, 0.1839], ["O", "4a", 0.1426, 0.345, 0.7632], ["O", "4a", 0.1506, 0.3857, 0.0702], ["O", "4a", 0.2601, 0.2688, 0.6186], ["O", "4a", 0.2785, 0.0911, 0.0129], ["O", "4a", 0.3644, 0.4708, 0.4084], ["O", "4a", 0.4031, 0.029, 0.3538], ["O", "4a", 0.4758, 0.1673, 0.6714]], "relaxed_in": "r²SCAN+U (U = 2.5 eV on Fe)", "starting_structure": "a calculated one from the Alexandria database"}, "values": {"conductivity_W_per_m_K": 2.2, "conductivity_by_axis_W_per_m_K": {"a": 2.5, "b": 2.3, "c": 2.2}, "principal_conductivities_W_per_m_K": [1.8, 2.3, 2.6], "isotopically_pure_conductivity_W_per_m_K": 2.2, "conductivity_in_100_nm_grains_W_per_m_K": 1.7, "conductivity_by_axis_within_one_100_nm_grain_W_per_m_K": {"a": 1.9, "b": 1.7, "c": 1.6}, "frequency_below_which_heat_is_carried_in_100_nm_grains_cm-1": {"50%": 47, "90%": 171}, "percent_of_heat_by_the_lowest_three_branches_in_100_nm_grains": 68, "lattice_thermal_diffusivity_mm2_per_s": 1.0, "isochoric_heat_capacity_MJ_per_m3_K": 2.16, "heat_carriers": {"median_free_path_nm": 34, "median_speed_km_per_s": 2.6, "median_lifetime_ps": 12, "percent_of_heat_capacity_that_carries_half_the_heat": 0.36}, "frequency_below_which_heat_is_carried_cm-1": {"50%": 42, "90%": 128}, "percent_of_heat_by_frequency_cm-1": {"0 to 25": 12, "25 to 50": 55, "50 to 75": 13, "75 to 100": 6, "100 to 125": 3, "125 to 150": 2, "150 to 175": 2, "175 to 200": 1, "200 to 225": 1, "over 225": 5}, "percent_of_heat_by_branch": {"1": 27, "2": 27, "3": 23, "4": 3, "5": 2, "6": 1, "7 to 78": 16}, "modes_that_carry_the_most_heat": [{"branch": 3, "at": "q = (0, 1/7, 0)", "equivalent_wavevectors": 2, "frequency_cm-1": 36, "speed_km_per_s": 4.9, "lifetime_ps": 27, "percent_of_heat": 6.2}, {"branch": 1, "at": "q = (1/3, 0, −1/5)", "equivalent_wavevectors": 2, "frequency_cm-1": 23, "speed_km_per_s": 2.7, "lifetime_ps": 55, "percent_of_heat": 4.6}, {"branch": 3, "at": "q = (1/3, 0, −1/5)", "equivalent_wavevectors": 2, "frequency_cm-1": 43, "speed_km_per_s": 4.7, "lifetime_ps": 16, "percent_of_heat": 4.1}, {"branch": 3, "at": "q = (0, 0, 1/5)", "equivalent_wavevectors": 2, "frequency_cm-1": 34, "speed_km_per_s": 3.8, "lifetime_ps": 22, "percent_of_heat": 3.9}, {"branch": 2, "at": "q = (0, 1/7, 0)", "equivalent_wavevectors": 2, "frequency_cm-1": 24, "speed_km_per_s": 3.3, "lifetime_ps": 35, "percent_of_heat": 3.6}, {"branch": 2, "at": "q = (0, 0, 1/5)", "equivalent_wavevectors": 2, "frequency_cm-1": 25, "speed_km_per_s": 3.1, "lifetime_ps": 29, "percent_of_heat": 3.3}, {"branch": 1, "at": "q = (0, 1/7, 0)", "equivalent_wavevectors": 2, "frequency_cm-1": 20, "speed_km_per_s": 2.8, "lifetime_ps": 43, "percent_of_heat": 3.3}, {"branch": 2, "at": "q = (1/3, 1/7, −1/5)", "equivalent_wavevectors": 4, "frequency_cm-1": 32, "speed_km_per_s": 2.8, "lifetime_ps": 20, "percent_of_heat": 3.1}], "heat_capacity_weighted_anharmonic_linewidth_percent_of_frequency": 2.8, "cubic_forces_at_classical_thermal_displacements_percent_of_harmonic": 16, "four_phonon_percent_of_heat_carrying_phonons_scattering": 24, "tunnelling_percent_of_conductivity": 21}, "ground_state": {"method": "r²SCAN+U", "program": "dft", "energy_above_hull_meV_per_atom": 23, "magnetic_order": "antiferromagnetic"}, "notes_on_the_results": {"notes": ["The direction of the lowest principal value lies 7° from the normal to a and b.", "The conductivity would be 29% higher without four-phonon scattering, and unchanged in the relaxation-time approximation.", "Our own correction for the longest sound waves, which phono3py's mesh samples poorly, gives 17% of the conductivity.", "The grains' walls are taken to scatter every phonon. The conductivity in grains includes 0.47 W/(m K) of tunnelling, which was calculated again with the walls' scattering added to the modes' widths. The values by axis within one grain include tunnelling.", "Tunnelling isn't calculated again for the mean values without four-phonon scattering and with one isotope of each element, but is held at 0.47 W/(m K).", "By the fitted force constants, the lowest optical mode at Γ is 76 cm⁻¹, with 61% of its kinetic energy on O (13% on O6 and 11% on O1) and 31% on As (22% on As2); and the lowest mode of the waves that double the cell, at the zone-boundary point q = (1, 0, 0), is 36 cm⁻¹, with 62% of its kinetic energy on O (21% on O2) and 37% on As (23% on As1). Under 40 cm⁻¹ the fit can be off by tens of cm⁻¹, and can hide a weak instability. A mode can be low because its atoms are heavy, so these shares needn't show which atom is held most loosely.", "A separate calculation of its harmonic spectrum, by frozen waves, found no imaginary mode at its own wavevectors."]}, "run_times": {"this_property": ["Drawing of randomly displaced supercells: 4 s on 4 vCPUs (AMD EPYC).", "r²SCAN+U single point, 146 runs (spin-polarised): from 10 s (78 atoms, 4 k-points) to 2.2 min (130 atoms, 6 k-points) on 16 vCPUs, summing to 78 min.", "PBEsol+U single point, 2 runs (26 atoms, spin-polarised): 13 s (36 k-points) and 64 s (120 k-points) on 16 vCPUs.", "PBEsol+U relaxation (26 atoms, 36 k-points, spin-polarised, 6 steps): 43 s on 16 vCPUs (Intel Xeon).", "PBEsol+U single point with band energies, 3 runs (26 atoms, 120 k-points, spin-polarised): from 79 s (bands at 30 k-points) to 2.5 min (bands at 81 k-points) on 16 vCPUs, summing to 5.2 min.", "PBEsol+U DFPT permittivity and Born charges with their ground state (26 atoms, 45 k-points, further k-points of its own for the field's response, spin-polarised): 91 s on 16 vCPUs (AMD EPYC).", "phono3py and FourPhonon, phonon Boltzmann transport with three-phonon scattering and randomly sampled four-phonon processes, after a fit of force constants to given forces (26 atoms, 210 three-phonon q-points): 20 min on 16 vCPUs (AMD EPYC).", "Together these used 29 vCPU-hours."]}}